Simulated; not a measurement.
{"formula": "SnW3(PO4)6", "space_group": "P1", "property": "band gap and magnetic moments under pressure", "method": {"name": "r²SCAN+U (U = 3 eV on W), from cells of slightly less and more volume with the shape and atoms relaxed, at 0 K", "program": "dft", "known_error": "In our tests of r²SCAN on nine mostly stiff crystals without moments, the gap's dE/d ln V was on average 1.0 eV from the measured one and its dE/dP 7 meV per GPa, though a soft crystal's error per GPa can be many times that, and those tests say nothing of a magnet's slopes."}, "notes": ["The slopes leave out spin–orbit coupling, which can change them.", "The remaining notes are on the crystal's structure and ground state.", "The gap in r²SCAN+U may be too narrow, but a U on Mo or W can also open a gap in a crystal that is really a metal.", "The magnetic orders were compared without spin–orbit coupling, which is strong on W, and can change which is lowest.", "r²SCAN+U can choose the wrong magnetic order, or give one to a crystal that really has none.", "With a U, an order of the d orbitals can distort a crystal far more than it really does."], "caution": "Some of these results are doubtful; see the notes after them.", "structure": {"cell": {"a": 8.566, "b": 8.582, "c": 8.921, "alpha": 118.7, "beta": 90.19, "gamma": 119.73}, "sites": [["Sn", "1a", 0, 0, 0], ["W", "1a", 0.2922, 0.5876, 0.8714], ["W", "1a", 0.5013, 0.9992, 0.5053], ["W", "1a", 0.7828, 0.5795, 0.3591], ["P", "1a", 0.1051, 0.7911, 0.1826], ["P", "1a", 0.1808, 0.7939, 0.686], ["P", "1a", 0.3916, 0.5062, 0.1889], ["P", "1a", 0.6162, 0.508, 0.6873], ["P", "1a", 0.6749, 0.0721, 0.1796], ["P", "1a", 0.8945, 0.0743, 0.6809], ["O", "1a", 0.0192, 0.6751, 0.5205], ["O", "1a", 0.0891, 0.274, 0.7309], ["O", "1a", 0.1206, 0.968, 0.1692], ["O", "1a", 0.1419, 0.6496, 0.0135], ["O", "1a", 0.1767, 0.9601, 0.8554], ["O", "1a", 0.1854, 0.6267, 0.7033], ["O", "1a", 0.1948, 0.3221, 0.153], ["O", "1a", 0.2626, 0.8986, 0.3502], ["O", "1a", 0.3688, 0.9243, 0.6551], ["O", "1a", 0.3964, 0.5583, 0.0464], ["O", "1a", 0.4482, 0.7078, 0.3734], ["O", "1a", 0.4565, 0.5422, 0.7436], ["O", "1a", 0.4941, 0.9029, 0.016], ["O", "1a", 0.542, 0.4613, 0.1926], ["O", "1a", 0.5501, 0.2879, 0.6485], ["O", "1a", 0.6265, 0.0624, 0.3448], ["O", "1a", 0.6277, 0.5121, 0.5212], ["O", "1a", 0.739, 0.2902, 0.2188], ["O", "1a", 0.7453, 0.1202, 0.6626], ["O", "1a", 0.7992, 0.6759, 0.845], ["O", "1a", 0.8282, 0.0309, 0.1515], ["O", "1a", 0.8614, 0.8857, 0.4995], ["O", "1a", 0.8774, 0.029, 0.8277], ["O", "1a", 0.9148, 0.6399, 0.183]], "relaxed_in": "r²SCAN+U (U = 3 eV on W)", "starting_structure": "a calculated one from the Materials Project"}, "values": {"gap_slope_with_pressure_meV_per_GPa": 16.5, "gap_slope_with_log_volume_eV": -0.92, "least_direct_gap_slope_with_log_volume_eV": -0.82, "log_moment_slope_with_log_volume": 0.03, "hydrostatic_bulk_modulus_GPa": 55.6}, "ground_state": {"method": "r²SCAN+U", "program": "dft", "energy_above_hull_meV_per_atom": 5, "band_gap_eV": 1.41, "band_gap_with_spin_orbit_eV": 1.28, "magnetic_order": "ferromagnetic"}, "notes_on_the_results": {"notes": ["With 2% less and more volume (steps of 0.02 in ln V), and the shape and atoms relaxed, in the same magnetic order, the pressure changes by +1.10 and −1.13 GPa, which is a bulk modulus of 55.6 GPa. Each 1% of volume changes a by 0.32%, b by 0.34% and c by 0.33%, and the angles too.", "The r²SCAN+U gap changes by +22 meV when squeezed and by −15 meV when stretched, so dE/d ln V is −0.92 eV and dE/dP is 16.5 meV per GPa.", "The least direct gap changes by +20 meV when squeezed and by −13 meV when stretched, so its dE/d ln V is −0.82 eV and its dE/dP is 14.7 meV per GPa.", "The integral of the spin density's size, which is 0.13 μB per atom, changes by −0.06% when squeezed and by +0.05% when stretched, so d ln m/d ln V is 0.03. The net moment doesn't change.", "A slope of under 1 eV in the volume is within the method's error, so even its sign is unsure.", "The remaining notes are on the crystal's structure and ground state.", "The crystal's relaxation began in space group R3 with 34 atoms in the primitive cell, and didn't keep that symmetry."]}, "run_times": {"this_property": ["r²SCAN+U relaxation in a fixed cell, 11 runs (34 atoms, 108 k-points, spin-polarised): from 6.5 min (7 steps) to 12 min (8 steps) on 16 vCPUs, summing to 1.7 h.", "r²SCAN+U single point with band energies, 3 runs (34 atoms, 108 k-points, bands at 48 k-points, spin-polarised): 1.9 to 2.1 min each on 16 vCPUs (AMD EPYC), summing to 6.0 min.", "Together these used 29 vCPU-hours."]}}